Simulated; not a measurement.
{"formula": "MgPdAgIn", "space_group": "F-43m", "property": "orbital make-up of the electronic states", "method": {"name": "r²SCAN, with Löwdin's projections of the states", "program": "our DFT code", "known_error": "In our tests on 61 crystals, our DFT code and VASP agreed within 0.05 eV on a centre and 1 point on a share nine times in ten, but another choice of orbitals often changes a share by 10 to 60% of itself, and typically moves a centre by 0.1 eV, or by 0.3 for an early metal's d and 0.7 for a metal's p."}, "notes": ["Our DFT code projects the states on free atoms' orbitals, made orthogonal by Löwdin's method, and our own script averages over energy, so counts and shares are approximate.", "A shell's centre is the mean energy of the middle 80% of its filled states, over all its element's atoms, and its marks are the means around their 10% and 90% points. Its count includes its share of the bonds, so a formally empty shell has one too.", "Energies are from the Fermi level, and states are counted down to −12 eV, or −17 for In 5s and In 5p. A shell may have gaps between its marks, so its centre is a mean and needn't be a level. Weight in a distant band can pull a mark far out, and the centre too.", "Densities of states are of both spins, and are converged to about 5%, except beside narrow peaks and in dips. Those at the Fermi level are averaged over about 0.1 eV, so beside a steep edge they take in its tail.", "The rest of the states lies in shells that aren't named, such as most elements' outer s, or in no orbital, as between the atoms. Most metals' empty p shells aren't projected on, so their neighbours' counts and shares take in part of that weight.", "These states are calculated without spin–orbit coupling, which would split In 5p."], "values": {"filled_shells": {"Pd 4d": {"electrons_per_atom": 9.5, "centre_eV": -3.1, "lower_mark_eV": -4.4, "upper_mark_eV": -2.0}, "Ag 4d": {"electrons_per_atom": 9.8, "centre_eV": -5.59, "lower_mark_eV": -6.2, "upper_mark_eV": -4.4}, "In 5s": {"electrons_per_atom": 1.3, "centre_eV": -6.33, "lower_mark_eV": -8.3, "upper_mark_eV": -1.6}, "In 5p": {"electrons_per_atom": 2.9, "centre_eV": -3.1, "lower_mark_eV": -6.2, "upper_mark_eV": -0.5}}, "states_at_the_fermi_level_per_eV_per_atom": 0.28, "mean_states_per_eV_per_atom_in_ranges_from_the_fermi_level": {"−1.5 to 0 eV": 0.36, "−0.3 to 0 eV": 0.3, "0 to 0.3 eV": 0.28, "0 to 1.5 eV": 0.23}, "shares_at_the_fermi_level_percent": {"In 5p": 47, "Pd 4d": 17, "In 5s": 7, "Ag 4d": 4, "the rest": 25}, "states_at_the_fermi_level_per_eV_per_atom_of_its_element": {"Pd 4d": 0.19, "Ag 4d": 0.044, "In 5s": 0.081, "In 5p": 0.54}}, "structure": {"cell": {"a": 6.549}, "sites": [["Mg", "4a", 0, 0, 0], ["Pd", "4c", 0.25, 0.25, 0.25], ["Ag", "4d", 0.75, 0.75, 0.75], ["In", "4b", 0.5, 0.5, 0.5]], "relaxed_in": "r²SCAN", "starting_structure": "a calculated one from the Open Quantum Materials Database"}, "ground_state": {"method": "r²SCAN", "program": "our DFT code", "energy_above_hull_meV_per_atom": 9, "magnetic_order": "none"}, "notes_on_the_results": {"notes": ["Within 1.5 eV of the Fermi level the density of states, per eV and atom and averaged over about 0.1 eV, is highest (0.45) at −1.35 eV. Within 1.5 eV of the Fermi level it is lowest (0.17) at the upper end of that range."]}, "run_times": {"this_property": ["Our DFT code, r²SCAN single point with density of states (4 atoms, 9×9×9 k-mesh, 17×17×17 k-mesh for the density of states): 13 s on 4 vCPUs (AMD EPYC)."]}}